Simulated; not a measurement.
{"series": "(EtCp)* → cyclo[C(CH2CH2)CHCHCHCH]* + H* (EtCp is ethylcyclopentadienyl, C7H9), on the clean faces of conductors", "what_changes": "the face", "about": "These values are gathered from the members' own records, and the series may have further members that aren't given here. A pair of members is compared in the methods that have both. The methods disagree on it if two put it in opposite orders, each by more than any stated margin, and it's otherwise too close to tell if one is within that margin. Signs are counted likewise. A percentage is null where the mean size is within the margin. Agreement between methods doesn't show that they're right.", "quantities": [{"quantity": "the reaction's energy, in eV", "methods_and_checks": ["Plane-wave PAW DFT. rev-vdW-DF2 made the structures and vibrations, from starts that learned potentials proposed, and r²SCAN+rVV10, optB88-vdW and RPBE are single points on those structures. optB88-vdW is close kin to rev-vdW-DF2, so their agreement shows little, and RPBE has no dispersion, so it binds large fragments too weakly. A star marks what is adsorbed. Each fragment is alone in its cell on a clean face, where a film that grows is crowded and rough. Energies are electronic, with no zero-point energy unless they say so. Against 9 binding energies of H, O and small molecules on Ru, Rh and Ir, derived from measurements, the mean absolute error was 0.33 eV (29% of the mean size) in rev-vdW-DF2, 0.49 (43%) in r²SCAN+rVV10, 0.33 (29%) in optB88-vdW and 0.29 (25%) in RPBE. In rev-vdW-DF2, all of them were too strong. RPBE's error is mostly that of NH₃ and two alkanes, which it binds too weakly or not at all. In rev-vdW-DF2, 7 differences between them of over 0.2 eV (0.61 on average) were 25% off, and 100% had the right sign. So rev-vdW-DF2 missed our pass mark (0.2 eV and 25%, with differences under 50% off and 85% right in sign). Trends between faces are barely tested. No measured case had a halogen, a precursor or a large ligand, or was on Mo or a compound."], "members": [{"member": "Ir(100)", "rev-vdW-DF2": -0.48, "r²SCAN+rVV10": -0.63, "optB88-vdW": -0.4, "RPBE": -0.1}, {"member": "Mo(110)", "rev-vdW-DF2": -0.56, "r²SCAN+rVV10": -0.67, "optB88-vdW": -0.47, "RPBE": -0.12}, {"member": "Ru(10-11)", "rev-vdW-DF2": -0.31, "r²SCAN+rVV10": -0.39, "optB88-vdW": -0.23, "RPBE": -0.12}, {"member": "RuAl(110)", "rev-vdW-DF2": -0.24, "r²SCAN+rVV10": -0.39, "optB88-vdW": -0.11, "RPBE": 0.03}], "agreement": {"margin": 0.05, "all methods but RPBE": {"on_each_member's_sign": {"agree": 4, "disagree": 0}, "on_each_pair's_order": {"agree": 4, "disagree": 0, "too_close_to_tell": 2}}, "all methods": {"on_each_member's_sign": {"agree": 3, "disagree": 0, "too_close_to_tell": 1}, "on_each_pair's_order": {"agree": 2, "disagree": 0, "too_close_to_tell": 4}}, "r²SCAN+rVV10 against rev-vdW-DF2": {"on_each_member's_sign": {"agree": 4, "disagree": 0}, "on_each_pair's_order": {"agree": 4, "disagree": 0, "too_close_to_tell": 2}, "mean_difference": -0.123, "mean_absolute_difference_as_percent_of_the_mean_size": 30.8, "mean_absolute_difference_in_changes_between_members_as_percent_of_their_mean_size": 22.1}, "optB88-vdW against rev-vdW-DF2": {"on_each_member's_sign": {"agree": 4, "disagree": 0}, "on_each_pair's_order": {"agree": 6, "disagree": 0}, "mean_difference": 0.095, "mean_absolute_difference_as_percent_of_the_mean_size": 23.9, "mean_absolute_difference_in_changes_between_members_as_percent_of_their_mean_size": 14.2}, "RPBE against rev-vdW-DF2": {"on_each_member's_sign": {"agree": 3, "disagree": 0, "too_close_to_tell": 1}, "on_each_pair's_order": {"agree": 3, "disagree": 0, "too_close_to_tell": 3}, "mean_difference": 0.32, "mean_absolute_difference_as_percent_of_the_mean_size": 80.5, "mean_absolute_difference_in_changes_between_members_as_percent_of_their_mean_size": 76.1}}}, {"quantity": "the barrier, as the rise from the reactants to the highest of them, the top and the products, in eV", "methods_and_checks": ["Plane-wave PAW DFT. rev-vdW-DF2 made the structures and vibrations, from starts that learned potentials proposed, and r²SCAN+rVV10, optB88-vdW and RPBE are single points on those structures. optB88-vdW is close kin to rev-vdW-DF2, so their agreement shows little, and RPBE has no dispersion, so it binds large fragments too weakly. A star marks what is adsorbed. Each fragment is alone in its cell on a clean face, where a film that grows is crowded and rough. Energies are electronic, with no zero-point energy unless they say so. Against 15 barriers of small molecules on Ru, Rh, Ir and NiAl, derived from measurements (three are those of functionals that match molecular beams, one of them RPBE), the mean absolute error was 0.41 eV (46% of the mean size) in rev-vdW-DF2, 0.50 (55%) in r²SCAN+rVV10, 0.35 (39%) in optB88-vdW and 0.16 (18%) in RPBE. On average rev-vdW-DF2 put the 7 from the gas 0.56 eV (77%) too low, the 5 splittings on the surface 0.29 eV (31%) too low and the 3 recombinations 0.28 eV (22%) too high. In rev-vdW-DF2, 29 differences between them of over 0.2 eV (0.87 on average) were 58% off, and 86% had the right sign. So rev-vdW-DF2 missed our pass mark (0.2 eV and 25%, with differences under 50% off and 85% right in sign). RPBE met it. Trends between faces are barely tested. No measured case had a halogen, a precursor or a large ligand, or was on Mo or a silicide."], "members": [{"member": "Ir(100)", "rev-vdW-DF2": 0.44, "r²SCAN+rVV10": 0.37, "optB88-vdW": 0.55, "RPBE": 0.78}, {"member": "Mo(110)", "rev-vdW-DF2": 0.66, "r²SCAN+rVV10": 0.68, "optB88-vdW": 0.73, "RPBE": 0.99}, {"member": "Ru(10-11)", "rev-vdW-DF2": 0.46, "r²SCAN+rVV10": 0.47, "optB88-vdW": 0.55, "RPBE": 0.64}, {"member": "RuAl(110)", "rev-vdW-DF2": 0.5, "r²SCAN+rVV10": 0.47, "optB88-vdW": 0.6, "RPBE": 0.68}], "agreement": {"margin": 0.05, "all methods but RPBE": {"on_each_member's_sign": {"agree": 4, "disagree": 0}, "on_each_pair's_order": {"agree": 3, "disagree": 0, "too_close_to_tell": 3}}, "all methods": {"on_each_member's_sign": {"agree": 4, "disagree": 0}, "on_each_pair's_order": {"agree": 3, "disagree": 2, "too_close_to_tell": 1}}, "r²SCAN+rVV10 against rev-vdW-DF2": {"on_each_member's_sign": {"agree": 4, "disagree": 0}, "on_each_pair's_order": {"agree": 4, "disagree": 0, "too_close_to_tell": 2}, "mean_difference": -0.0175, "mean_absolute_difference_as_percent_of_the_mean_size": 6.3, "mean_absolute_difference_in_changes_between_members_as_percent_of_their_mean_size": 44.3}, "optB88-vdW against rev-vdW-DF2": {"on_each_member's_sign": {"agree": 4, "disagree": 0}, "on_each_pair's_order": {"agree": 3, "disagree": 0, "too_close_to_tell": 3}, "mean_difference": 0.0925, "mean_absolute_difference_as_percent_of_the_mean_size": 18.0, "mean_absolute_difference_in_changes_between_members_as_percent_of_their_mean_size": 18.6}, "RPBE against rev-vdW-DF2": {"on_each_member's_sign": {"agree": 4, "disagree": 0}, "on_each_pair's_order": {"agree": 3, "disagree": 1, "too_close_to_tell": 2}, "mean_difference": 0.258, "mean_absolute_difference_as_percent_of_the_mean_size": 50.0, "mean_absolute_difference_in_changes_between_members_as_percent_of_their_mean_size": 90.0}}}]}